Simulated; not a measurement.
{"formula": "Ag3In", "space_group": "I4/mmm", "property": "optical response and colour of a metal", "method": {"name": "r²SCAN", "program": "dft", "known_error": "In our tests on 21 metals, its reflectance near 633 nm missed the measured one by 4 percentage points in the median, but by 19 to 28 in copper, TiN and AuAl₂, and in an earlier test by 38 in VN."}, "notes": ["The spectrum is that of independent particles, without local fields or spin–orbit coupling. The free electrons' damping isn't calculated, but taken as 0.1 eV. The transitions between bands are smeared by 0.1 eV, and their lifetimes, which would smooth peaks and dips, are left out.", "A reflectance is a flat surface's at normal incidence, and the colour is that of its mirror reflection in daylight. They and ε are means over polarisations. The film is free-standing and has that mean ε, and the sunlight is AM1.5G. The sphere is far smaller than the wavelength, and a value for a range is a mean over photon energy.", "r²SCAN puts the filled d bands of Ag too high, so any transitions from them begin too low, in a true metal by some tenths of an eV.", "The lowest plasmon is taken as the first energy at which ε₁ rises through zero with an ε₂ under 2, or under 5 if that zero is sharp."], "caution": "The crystal's structure or ground state is in some doubt; see the notes after the results.", "values": {"unscreened_plasma_energy_of_free_electrons_eV": 8.66, "polarisation_of_plasmon_and_onset": "none, as they are those of the mean ε", "lowest_plasmon_eV": null, "interband_onset_eV": null, "reflectance_percent": {"450 nm": 72, "550 nm": 69, "633 nm": 77, "650 nm": 79}, "permittivity_at_633_nm": {"ε1": -14, "ε2": 9.3}, "interband_ε2": {"0.5 eV": 44, "0.75 eV": 16, "1 eV": 18, "1.25 eV": 8.0, "1.5 eV": 7.8, "2 eV": 8.5, "3 eV": 5.6, "5 eV": 3.3}, "plasmonic_quality_−ε1/ε2_at_633_nm": 1.5, "colour_CIELAB": {"L*": 87, "a*": 4, "b*": -1, "C*": 4}, "sunlight_absorbed_by_an_opaque_piece_percent": 18, "daylight_through_a_10_nm_film_percent": 32, "width_of_hyperbolic_range_eV": 0.0, "absorption_of_a_small_sphere_in_water_um2_per_um3": {"400 to 700 nm": 18, "700 to 1350 nm": 1.8}, "mean_interband_ε2_from_800_to_2500_nm": 16}, "structure": {"cell": {"a": 4.201, "c": 8.317}, "sites": [["Ag", "2a", 0, 0, 0], ["Ag", "4d", 0, 0.5, 0.25], ["In", "2b", 0, 0, 0.5]], "relaxed_in": "r²SCAN", "starting_structure": "a calculated one from the Alexandria database"}, "ground_state": {"method": "r²SCAN", "program": "dft", "energy_above_hull_meV_per_atom": 6, "magnetic_order": "none"}, "notes_on_the_results": {"notes": ["The free electrons' plasma energy is 8.66 eV (8.6 across c and 8.7 along c). The mean ε₁ first rises through zero at 7.97 eV, but with an ε₂ of 2.2 that is too damped to count as a plasmon. With such a loss a zero counts only if its width is under a fifth of its energy, and this one's width is more than that energy. The mean ε has no plasmon up to 23 eV.", "Up to 8 eV, the mean ε₂ of the transitions between bands has a local peak of 11 at 2.3 eV. It is already over 1 at 0.3 eV, the lowest energy that is looked at, so no onset is given.", "At 633 nm, depending on the polarisation, it reflects 79% across c and 74% along c, a contrast of 5 points.", "The absorption of a small sphere of it in water has no strong, clear peak between 0.5 and 5 eV, but rises to 118 μm² per μm³ by 5 eV. The sphere's plasmon needs ε₁ near −3.5 and a small ε₂.", "From 7.85 eV to 8 eV, the highest that is looked at, ε₁ is negative for one polarisation and positive for another. But to count as hyperbolic it has to be larger in size than ε₂ in both, and no such range is 0.05 eV wide. Within that stretch it comes nearest at 7.99 eV, where ε is 0.03 + 2.1i across c and −0.05 + 2.1i along c.", "The remaining notes are on the crystal's structure and ground state.", "The crystal lies 6 meV per atom above another structure of this formula, one built by analogy with a form of Au₃In, in space group Pmmn."]}, "run_times": {"this_property": ["r²SCAN single point with independent-particle optics (4 atoms, 800 k-points, 400-point k-mesh for the optics, 59 bands, k·p interpolation between the k-points): 31 s on 4 vCPUs (AMD EPYC)."]}}